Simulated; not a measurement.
{"formula": "Rb2LaPaSe4", "space_group": "P2/m", "property": "orbital make-up of the electronic states", "method": {"name": "r²SCAN+rVV10, with Löwdin's projections of the states", "program": "our DFT code", "known_error": "In our tests on 61 crystals, our DFT code and VASP agreed within 0.05 eV on a centre and 1 point on a share nine times in ten, but another choice of orbitals often changes a share by 10 to 60% of itself, and typically moves a centre by 0.1 eV, or by 0.3 for an early metal's d and 0.7 for a metal's p."}, "notes": ["Our DFT code projects the states on free atoms' orbitals, made orthogonal by Löwdin's method, and our own script averages over energy, so counts and shares are approximate.", "A shell's centre is the mean energy of the middle 80% of its filled states, over all its element's atoms, and its marks are the means around their 10% and 90% points. Its count includes its share of the bonds, so a formally empty shell has one too.", "Energies are from the Fermi level, and states are counted down to −12 eV, or −17 for Rb 4p, La 5d, Pa 6d and Se 4p. A shell may have gaps between its marks, so its centre is a mean and needn't be a level. Weight in a distant band can pull a mark far out, and the centre too.", "In reality the 5f states of Pa are much changed by spin–orbit coupling and by correlation, which are left out, so their figures are only a rough guide.", "Densities of states are of both spins, and are converged to about 5%, except beside narrow peaks and in dips. Those at the Fermi level are averaged over about 0.1 eV, so beside a steep edge they take in its tail.", "The empty d shell of Rb isn't projected on, though those of Ca, Sr and Ba are. So the other atoms' figures take in part of that weight, and can read up to about a fifth higher than they would beside one of those three.", "The rest of the states lies in shells that aren't named, such as most elements' outer s, or in no orbital, as between the atoms. Most metals' empty p shells aren't projected on, so their neighbours' counts and shares take in part of that weight.", "The d shells of La and Pa are wide enough to take in part of the neighbours' states, so their weight in the filled states and at the Fermi level can be too high.", "The f shell of La is empty in the free atom, so its count is mixed in from other states, and its weight in the filled states and at the Fermi level depends much on the projection.", "These states are calculated without spin–orbit coupling, which would split Rb 4p and Se 4p.", "The remaining notes are on the crystal's structure and ground state.", "Few compounds of Pa have been made, so a missing competing phase is likelier than usual.", "A partly filled 5f shell has several states in r²SCAN, and a calculation can end in one that is up to 0.1 eV per atom above the lowest, with another gap and another ranking of the magnetic orders.", "r²SCAN puts the filled 5f levels of protactinium too high and the empty ones too low, which can close a gap.", "r²SCAN+rVV10 can give a metal moments that are too large, or that the real one lacks, and can choose the wrong order."], "caution": "The crystal's structure or ground state is in some doubt; see the notes after the results.", "structure": {"cell": {"a": 7.546, "b": 4.325, "c": 8.319, "beta": 107.45}, "sites": [["Rb", "1a", 0, 0, 0], ["Rb", "1e", 0.5, 0.5, 0], ["La", "1f", 0, 0.5, 0.5], ["Pa", "1g", 0.5, 0, 0.5], ["Se", "2m", 0.2443, 0, 0.7067], ["Se", "2n", 0.2729, 0.5, 0.2964]], "relaxed_in": "r²SCAN+rVV10", "starting_structure": "a calculated one from the Alexandria database"}, "values": {"filled_shells": {"Rb 4p": {"electrons_per_atom": 6.0, "centre_eV": -12.65, "lower_mark_eV": -13.1, "upper_mark_eV": -12.4}, "La 5d": {"electrons_per_atom": 1.8, "centre_eV": null, "lower_mark_eV": null, "upper_mark_eV": -1.9}, "La 4f": {"electrons_per_atom": 0.2, "centre_eV": -3.12, "lower_mark_eV": -4.1, "upper_mark_eV": -1.3}, "Pa 6d": {"electrons_per_atom": 2.3, "centre_eV": null, "lower_mark_eV": null, "upper_mark_eV": -1.5}, "Pa 5f": {"electrons_per_atom": 1.9, "centre_eV": -0.81, "lower_mark_eV": -3.4, "upper_mark_eV": -0.1}, "Se 4p": {"electrons_per_atom": 4.7, "centre_eV": -3.74, "lower_mark_eV": -4.7, "upper_mark_eV": -3.0}}, "states_at_the_fermi_level_per_eV_per_atom": 0.39, "mean_states_per_eV_per_atom_in_ranges_from_the_fermi_level": {"−1.5 to 0 eV": 0.17, "−0.3 to 0 eV": 0.62, "0 to 0.3 eV": 0.25, "0 to 1.5 eV": 1.51}, "shares_at_the_fermi_level_percent": {"Pa 5f": 51, "Pa 6d": 24, "La 5d": 11, "Se 4p": 5, "La 4f": 2, "the rest": 7}, "states_at_the_fermi_level_per_eV_per_atom_of_its_element": {"La 5d": 0.34, "La 4f": 0.053, "Pa 6d": 0.75, "Pa 5f": 1.61, "Se 4p": 0.037}}, "ground_state": {"method": "r²SCAN+rVV10", "program": "our DFT code", "energy_above_hull_meV_per_atom": 29, "magnetic_order": "antiferromagnetic", "kind_of_order_is_decided_in_this_method": false}, "notes_on_the_results": {"notes": ["Part of La 5d lies far down, among the s bands, which pull its lower mark down to −11.7 eV, and can pull its centre too, which comes out at −4.47 eV, so neither is given as a value.", "Part of Pa 6d lies far down, among the s bands, which pull its lower mark down to −13.2 eV, and can pull its centre too, which comes out at −4.89 eV, so neither is given as a value.", "Within 1.5 eV of the Fermi level the density of states, per eV and atom and averaged over about 0.1 eV, is highest (5.32) at +1.45 eV. Unaveraged, it is under 0.002, as in a gap or a very light band, from about −2.67 to −0.47 eV.", "The remaining notes are on the crystal's structure and ground state.", "The ground state's moments on protactinium are the spins alone, without the orbital moments that spin–orbit coupling brings. The real moments on protactinium, and their order, may be quite different, or they may vanish.", "The magnetic order is undecided, since the lowest states are too close to rank with confidence.", "Spin–orbit coupling takes the ground state's density of states at the Fermi level from 0.39 to 0.53 per eV per atom."]}, "run_times": {"this_property": ["Our DFT code, r²SCAN+rVV10 single point with density of states (16 atoms, 120 k-points, 675-point k-mesh for the density of states, spin-polarised): 10 min on 16 vCPUs (Intel Xeon)."]}}